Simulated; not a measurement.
{"series": "Responses to fields and strains: ZrO2 with 2n Y on cation sites and n anion vacancies, in a cell of 32 formula units, stress-free", "what_changes": "the number n", "about": "These values are gathered from the members' own records, and the series may have further members that aren't given here. A pair of members is compared in the methods that have both. The methods disagree on it if two put it in opposite orders, each by more than any stated margin, and it's otherwise too close to tell if one is within that margin. Signs are counted likewise. A percentage is null where the mean size is within the margin. Agreement between methods doesn't show that they're right.", "quantities": [{"quantity": "the polar phase's mean static permittivity", "methods_and_checks": ["DFT, for one domain at 0 K, from structures that the learned potential PET-MAD proposed. Each functional has its own relaxations. Against measurements, the static permittivity of stress-free cells in r²SCAN+rVV10 had errors of −31 to +145% (8 values) in HfO2 and its alloys and −11 to +27% (6 values) in ZrO2 and its alloys."], "members": [{"member": "n = 0 (Zr32O64)", "r²SCAN+rVV10": 25.0, "r²SCAN": 25.8, "PBEsol": 26.4, "LDA": 24.5, "HSE06": 24.8}, {"member": "n = 1 (Zr30Y2O63)", "r²SCAN+rVV10": 25.3, "r²SCAN": 26.0, "PBEsol": 26.5, "LDA": 25.0, "HSE06": 25.0}, {"member": "n = 2 (Zr28Y4O62)", "note": "Its own record lists a doubt. Of two searches for the stress-free polar phase, before any neutral vacancy was added, the less distorted cell was kept, which lay 15% of the way to another phase or variant. The other, at 28%, was 20 meV per formula unit lower in r²SCAN+rVV10.", "r²SCAN+rVV10": 25.8, "r²SCAN": 26.1, "PBEsol": 26.8, "LDA": 28.2, "HSE06": 25.0}, {"member": "n = 3 (Zr26Y6O61)", "note": "In every method the polar cell lies 37 to 38% of the way from the pure phase to the tetragonal phase, so its piezoelectric constants can be far from an undistorted one's. Of two searches for the stress-free polar phase, before any neutral vacancy was added, the less distorted cell was kept, which lay 37% of the way to another phase or variant. The other, at 41%, was 8 meV per formula unit lower in r²SCAN+rVV10.", "r²SCAN+rVV10": 29.0, "r²SCAN": 28.7, "PBEsol": 30.2, "HSE06": 27.4}], "agreement": {"margin": 0.3, "all methods": {"on_each_member's_sign": {"agree": 4, "disagree": 0}, "on_each_pair's_order": {"agree": 3, "disagree": 0, "too_close_to_tell": 3}}, "r²SCAN against r²SCAN+rVV10": {"on_each_member's_sign": {"agree": 4, "disagree": 0}, "on_each_pair's_order": {"agree": 3, "disagree": 0, "too_close_to_tell": 3}, "mean_difference": 0.375, "mean_absolute_difference_as_percent_of_the_mean_size": 2.0, "mean_absolute_difference_in_changes_between_members_as_percent_of_their_mean_size": 29.6}, "PBEsol against r²SCAN+rVV10": {"on_each_member's_sign": {"agree": 4, "disagree": 0}, "on_each_pair's_order": {"agree": 4, "disagree": 0, "too_close_to_tell": 2}, "mean_difference": 1.2, "mean_absolute_difference_as_percent_of_the_mean_size": 4.6, "mean_absolute_difference_in_changes_between_members_as_percent_of_their_mean_size": 9.6}, "HSE06 against r²SCAN+rVV10": {"on_each_member's_sign": {"agree": 4, "disagree": 0}, "on_each_pair's_order": {"agree": 3, "disagree": 0, "too_close_to_tell": 3}, "mean_difference": -0.725, "mean_absolute_difference_as_percent_of_the_mean_size": 2.8, "mean_absolute_difference_in_changes_between_members_as_percent_of_their_mean_size": 37.6}, "LDA against r²SCAN+rVV10": {"on_each_member's_sign": {"agree": 3, "disagree": 0}, "on_each_pair's_order": {"agree": 2, "disagree": 0, "too_close_to_tell": 1}, "mean_difference": 0.533, "mean_absolute_difference_as_percent_of_the_mean_size": 4.2, "mean_absolute_difference_in_changes_between_members_as_percent_of_their_mean_size": 362.5}}}, {"quantity": "the polar phase's e33, in C/m²", "methods_and_checks": ["DFT, for one domain at 0 K, from structures that the learned potential PET-MAD proposed. Each functional has its own relaxations. Signs are for an axis along the polarisation, as counted from the fluorite structure. This quantity wasn't checked against measurements in HfO2 or ZrO2."], "members": [{"member": "n = 0 (Zr32O64)", "r²SCAN+rVV10": -1.66, "r²SCAN": -1.48, "PBEsol": -1.56, "LDA": -1.78, "HSE06": -1.41}, {"member": "n = 1 (Zr30Y2O63)", "r²SCAN+rVV10": -1.52, "r²SCAN": -1.31, "PBEsol": -1.39, "LDA": -1.63, "HSE06": -1.2}, {"member": "n = 2 (Zr28Y4O62)", "note": "Its own record lists a doubt. Of two searches for the stress-free polar phase, before any neutral vacancy was added, the less distorted cell was kept, which lay 15% of the way to another phase or variant. The other, at 28%, was 20 meV per formula unit lower in r²SCAN+rVV10.", "r²SCAN": -0.84, "PBEsol": -0.97, "LDA": -0.96, "HSE06": -0.73}, {"member": "n = 3 (Zr26Y6O61)", "note": "In every method the polar cell lies 37 to 38% of the way from the pure phase to the tetragonal phase, so its piezoelectric constants can be far from an undistorted one's. Of two searches for the stress-free polar phase, before any neutral vacancy was added, the less distorted cell was kept, which lay 37% of the way to another phase or variant. The other, at 41%, was 8 meV per formula unit lower in r²SCAN+rVV10.", "r²SCAN": 0.01, "PBEsol": 0.03, "HSE06": 0.11}]}, {"quantity": "the polar phase's d33 with its plane clamped, in pm/V", "methods_and_checks": ["DFT, for one domain at 0 K, from structures that the learned potential PET-MAD proposed. Each functional has its own relaxations. Signs are for an axis along the polarisation, as counted from the fluorite structure. This quantity wasn't checked against measurements in HfO2 or ZrO2."], "members": [{"member": "n = 0 (Zr32O64)", "r²SCAN+rVV10": -4.43, "r²SCAN": -3.9, "PBEsol": -4.29, "LDA": -4.76, "HSE06": -3.56}, {"member": "n = 1 (Zr30Y2O63)", "r²SCAN+rVV10": -4.12, "r²SCAN": -3.52, "PBEsol": -3.9, "LDA": -4.4, "HSE06": -3.09}, {"member": "n = 2 (Zr28Y4O62)", "note": "Its own record lists a doubt. Of two searches for the stress-free polar phase, before any neutral vacancy was added, the less distorted cell was kept, which lay 15% of the way to another phase or variant. The other, at 28%, was 20 meV per formula unit lower in r²SCAN+rVV10.", "r²SCAN": -2.22, "PBEsol": -2.66, "LDA": -2.46, "HSE06": -1.89}, {"member": "n = 3 (Zr26Y6O61)", "note": "In every method the polar cell lies 37 to 38% of the way from the pure phase to the tetragonal phase, so its piezoelectric constants can be far from an undistorted one's. Of two searches for the stress-free polar phase, before any neutral vacancy was added, the less distorted cell was kept, which lay 37% of the way to another phase or variant. The other, at 41%, was 8 meV per formula unit lower in r²SCAN+rVV10.", "PBEsol": 0.07, "HSE06": 0.31}]}, {"quantity": "the tetragonal phase's mean static permittivity", "methods_and_checks": ["DFT, for one domain at 0 K, from structures that the learned potential PET-MAD proposed. Each functional has its own relaxations. Against measurements, the static permittivity of stress-free cells in r²SCAN+rVV10 had errors of −31 to +145% (8 values) in HfO2 and its alloys and −11 to +27% (6 values) in ZrO2 and its alloys."], "members": [{"member": "n = 0 (Zr32O64)", "r²SCAN+rVV10": 48.7, "r²SCAN": 56.8, "PBEsol": 51.5, "LDA": 40.2, "HSE06": 52.3}, {"member": "n = 1 (Zr30Y2O63)", "r²SCAN+rVV10": 40.9, "r²SCAN": 46.6, "PBEsol": 43.3, "LDA": 35.7, "HSE06": 43.4}, {"member": "n = 2 (Zr28Y4O62)", "r²SCAN+rVV10": 34.8, "r²SCAN": 35.4, "PBEsol": 38.8, "LDA": 32.2, "HSE06": 33.8}, {"member": "n = 3 (Zr26Y6O61)", "note": "In r²SCAN+rVV10 it's nearer to the cubic phase than to the tetragonal one. In r²SCAN, PBEsol, LDA and HSE06 the tetragonal cell has distorted with the cell's own period, and only 49 to 74% of the Hf and Zr that could have eight bonds keep them. That can halve its permittivity.", "r²SCAN+rVV10": 32.5, "r²SCAN": 33.1, "PBEsol": 35.0, "LDA": 30.7, "HSE06": 30.9}], "agreement": {"margin": 0.4, "all methods": {"on_each_member's_sign": {"agree": 4, "disagree": 0}, "on_each_pair's_order": {"agree": 6, "disagree": 0}}, "r²SCAN against r²SCAN+rVV10": {"on_each_member's_sign": {"agree": 4, "disagree": 0}, "on_each_pair's_order": {"agree": 6, "disagree": 0}, "mean_difference": 3.75, "mean_absolute_difference_as_percent_of_the_mean_size": 9.6, "mean_absolute_difference_in_changes_between_members_as_percent_of_their_mean_size": 50.5}, "PBEsol against r²SCAN+rVV10": {"on_each_member's_sign": {"agree": 4, "disagree": 0}, "on_each_pair's_order": {"agree": 6, "disagree": 0}, "mean_difference": 2.92, "mean_absolute_difference_as_percent_of_the_mean_size": 7.5, "mean_absolute_difference_in_changes_between_members_as_percent_of_their_mean_size": 9.3}, "LDA against r²SCAN+rVV10": {"on_each_member's_sign": {"agree": 4, "disagree": 0}, "on_each_pair's_order": {"agree": 6, "disagree": 0}, "mean_difference": -4.52, "mean_absolute_difference_as_percent_of_the_mean_size": 11.5, "mean_absolute_difference_in_changes_between_members_as_percent_of_their_mean_size": 41.5}, "HSE06 against r²SCAN+rVV10": {"on_each_member's_sign": {"agree": 4, "disagree": 0}, "on_each_pair's_order": {"agree": 6, "disagree": 0}, "mean_difference": 0.875, "mean_absolute_difference_as_percent_of_the_mean_size": 5.5, "mean_absolute_difference_in_changes_between_members_as_percent_of_their_mean_size": 34.9}}}, {"quantity": "the monoclinic phase's mean static permittivity", "methods_and_checks": ["DFT, for one domain at 0 K, from structures that the learned potential PET-MAD proposed. Each functional has its own relaxations. Against measurements, the static permittivity of stress-free cells in r²SCAN+rVV10 had errors of −31 to +145% (8 values) in HfO2 and its alloys and −11 to +27% (6 values) in ZrO2 and its alloys."], "members": [{"member": "n = 0 (Zr32O64)", "r²SCAN+rVV10": 19.8, "r²SCAN": 20.1, "PBEsol": 20.6, "LDA": 19.5, "HSE06": 19.2}, {"member": "n = 1 (Zr30Y2O63)", "r²SCAN+rVV10": 19.3, "r²SCAN": 19.7, "PBEsol": 20.2, "LDA": 19.0, "HSE06": 19.0}, {"member": "n = 2 (Zr28Y4O62)", "r²SCAN+rVV10": 19.3, "r²SCAN": 19.8, "PBEsol": 20.2, "LDA": 19.0, "HSE06": 19.0}, {"member": "n = 3 (Zr26Y6O61)", "r²SCAN+rVV10": 18.7, "r²SCAN": 19.1, "PBEsol": 19.5, "LDA": 18.4, "HSE06": 18.4}], "agreement": {"margin": 0.2, "all methods": {"on_each_member's_sign": {"agree": 4, "disagree": 0}, "on_each_pair's_order": {"agree": 3, "disagree": 0, "too_close_to_tell": 3}}, "r²SCAN against r²SCAN+rVV10": {"on_each_member's_sign": {"agree": 4, "disagree": 0}, "on_each_pair's_order": {"agree": 5, "disagree": 0, "too_close_to_tell": 1}, "mean_difference": 0.4, "mean_absolute_difference_as_percent_of_the_mean_size": 2.1, "mean_absolute_difference_in_changes_between_members_as_percent_of_their_mean_size": 18.2}, "PBEsol against r²SCAN+rVV10": {"on_each_member's_sign": {"agree": 4, "disagree": 0}, "on_each_pair's_order": {"agree": 5, "disagree": 0, "too_close_to_tell": 1}, "mean_difference": 0.85, "mean_absolute_difference_as_percent_of_the_mean_size": 4.4, "mean_absolute_difference_in_changes_between_members_as_percent_of_their_mean_size": 12.1}, "LDA against r²SCAN+rVV10": {"on_each_member's_sign": {"agree": 4, "disagree": 0}, "on_each_pair's_order": {"agree": 5, "disagree": 0, "too_close_to_tell": 1}, "mean_difference": -0.3, "mean_absolute_difference_as_percent_of_the_mean_size": 1.6, "mean_absolute_difference_in_changes_between_members_as_percent_of_their_mean_size": 0.0}, "HSE06 against r²SCAN+rVV10": {"on_each_member's_sign": {"agree": 4, "disagree": 0}, "on_each_pair's_order": {"agree": 3, "disagree": 0, "too_close_to_tell": 3}, "mean_difference": -0.375, "mean_absolute_difference_as_percent_of_the_mean_size": 1.9, "mean_absolute_difference_in_changes_between_members_as_percent_of_their_mean_size": 27.3}}}]}